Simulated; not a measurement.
{"fragment": "SiClF", "formula": "SiClF", "face": "NiSi(111)", "about": "Part of a network of reactions for the thermal atomic layer deposition of NiSi on itself. The slab was cut from the crystal at rev-vdW-DF2's lattice (a = 5.156, b = 3.364, c = 5.600 Å), and is 8.2 Å thick, with its lowest 57% of atoms held and Ni and Si outermost. In rev-vdW-DF2 it had the lowest surface energy, by only 1 to 3%, of 39 endings of 9 low-index faces that aren't polar, each in its smallest cell, at chemical potentials midway between those of the film's equilibria with its two neighbouring solids. In rev-vdW-DF2's tests of this slab with Cl, CO and an adatom, a finer k-mesh than the energies' moved an energy of adsorption by up to 0.01 eV (0.8%), a wider cell (where the site was the same) by 0.009 eV (0.7%), and more held layers by 0.03 eV (2.3%), where the percentages are of those energies' mean size.", "method": "Plane-wave PAW DFT. rev-vdW-DF2 made the structures and vibrations, from starts that learned potentials proposed, and r²SCAN+rVV10, optB88-vdW and RPBE are single points on those structures. optB88-vdW is close kin to rev-vdW-DF2, so their agreement shows little, and RPBE has no dispersion, so it binds large fragments too weakly. A star marks what is adsorbed. Each fragment is alone in its cell on a clean face, where a film that grows is crowded and rough. Energies are electronic, with no zero-point energy unless they say so. The slab is Ni42Si48, with its lowest 51 atoms held, in a cell of 1.16 nm² by 25 Å, with a dipole correction. Its k-mesh is 2×2 shifted for structures and 3×3 shifted for energies, which are extrapolated from a Gaussian smearing of 0.2 eV. Each energy had a search for lower electronic states. rev-vdW-DF2's also tested for a magnet, and the other methods have spin only where it found one. Free molecules and solids were relaxed in rev-vdW-DF2 too, in cells and meshes of their own, and each method has one cutoff for them and the slab. Atoms count as bonded within 1.22 times the sum of their covalent radii plus 0.1 Å, and hollows of different stacking aren't told apart. Wavenumbers are with the slab held still, so by the reduced mass the stretch of a bond to one of its atoms is too low, by up to about half where that atom is much the lighter.", "search": "The learned potential PET-MAD relaxed 112 starts, which were made by docking it at random sites. It then tried 64 changes to the lowest. Another learned potential relaxed 144 more starts. DFT relaxed 5 of the proposed structures.", "known_errors": ["Against 9 binding energies of H, O and small molecules on Ru, Rh and Ir, derived from measurements, the mean absolute error was 0.33 eV (29% of the mean size) in rev-vdW-DF2, 0.49 (43%) in r²SCAN+rVV10, 0.33 (29%) in optB88-vdW and 0.29 (25%) in RPBE. In rev-vdW-DF2, all of them were too strong. RPBE's error is mostly that of NH₃ and two alkanes, which it binds too weakly or not at all. In rev-vdW-DF2, 7 differences between them of over 0.2 eV (0.61 on average) were 25% off, and 100% had the right sign. So rev-vdW-DF2 missed our pass mark (0.2 eV and 25%, with differences under 50% off and 85% right in sign). Trends between faces are barely tested. No measured case had a halogen, a precursor or a large ligand, or was on Mo or a compound.", "A random 75 early fragments were searched again, about three times as hard and from another seed. In rev-vdW-DF2 that found a state over 0.1 eV lower (3% of a mean formation energy) in 6 of them, by at most 0.8 eV. The larger ones among them had had about 50 to 65 starts on PET-MAD, where later ones have 112."], "first_starts_that_became_something_else_on_PET-MAD": {"SiF* + Cl*": 15, "SiCl* + F*": 10, "Cl* + F* + Si*": 4}, "formation_energy_eV": {"reaction": "HF(g) + SiH4(g) + HCl(g) → SiClF* + 3 H2(g)", "rev-vdW-DF2": -2.88, "r²SCAN+rVV10": -3.05, "optB88-vdW": -2.95, "RPBE": -2.22, "range": "0.83 eV, 30% of their mean size (0.17 eV without RPBE)", "signs": "agree"}, "in_rev-vdW-DF2": {"bonded": "Si to 2 Si", "bonds_to_the_slab_Å": {"Si2–Si(s)": [2.37, 2.41]}, "own_bonds_Å": {"F1–Si2": 1.61, "Si2–Cl3": 2.08}, "bader_charge_e": -0.14, "bader_charges_e": {"F1": -0.86, "Si2": 1.46, "Cl3": -0.74}, "work_function_eV": {"clean": 4.92, "with_it": 5.24}, "largest_move_of_a_slab_atom_Å": 0.18, "wavenumbers_cm-1": "42 69 106 123 163 273 316 505 825", "poses_and_their_eV_above_it_on_the_structures_mesh": [["Si to 2 Si", 0.0], ["Si to 2 Si", 0.02], ["Si to 1 Ni and 1 Si", 0.25], ["Si to 1 Ni and 2 Si", 0.38]], "structure_Å": "F1 0.00 0.00 2.84; Si2 -0.14 1.09 1.66; Cl3 -0.53 2.87 2.67; Si(s) -1.59 0.39 -0.14; Si(s) 1.56 1.22 0.02"}, "doubts": ["Some of these results are doubtful; see the notes after them."], "notes_on_the_results": {"doubts": ["In DFT 1 of its 5 starts didn't stay whole, and the lowest of those became SiF* + Cl*, so this minimum may be a high and short-lived one, whose energy is no guide to how strongly the face binds it."]}, "run_times": ["a search for a fragment's poses with the learned potential PET-MAD (93 atoms): 677 s on 16 vCPUs (AMD EPYC).", "relaxations with a learned potential, and not DFT (93 atoms): 21 s on one shared H100.", "rev-vdW-DF2 relaxation of a slab, 6 runs (90 to 93 atoms): 40 to 208 s each on 16 vCPUs (AMD EPYC).", "rev-vdW-DF2 single point on a slab, with a search for lower electronic states, 3 runs (90 to 93 atoms): 27 to 436 s each on 16 vCPUs (AMD EPYC).", "r²SCAN+rVV10 single point on a slab, with a search for lower electronic states, 2 runs (90 to 93 atoms): 126 to 180 s each on 16 vCPUs (AMD EPYC).", "optB88-vdW single point on a slab, with a search for lower electronic states, 2 runs (90 to 93 atoms): 44 to 78 s each on 16 vCPUs (AMD EPYC).", "RPBE single point on a slab, with a search for lower electronic states, 2 runs (90 to 93 atoms): 29 to 53 s each on 16 vCPUs (AMD EPYC).", "rev-vdW-DF2 force constants of an adsorbate by finite differences in the DFT code (93 atoms): 314 s on 16 vCPUs (AMD EPYC)."]}